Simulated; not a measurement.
{"formula": "Y2ZnS4", "space_group": "Pnma", "property": "vacancy", "of": {"defect": "Y vacancy", "site": ["Y", "4c", 0.2336, 0.25, 0.4947], "charge": 0}, "method": {"name": "r²SCAN supercell, relaxed in a fixed cell", "program": "dft", "known_error": "In 25 pure metals the vacancy's energy was 0.3 eV from the measured one on average and up to 1.1 eV off, and five vacancies other than O's in compounds with a gap were 0.2 to 1.1 eV too low; no alloy or metallic compound was checked, and of magnetic compounds only two oxides, whose O vacancies were 0.3 and 0.9 eV too high."}, "notes": ["It is in a supercell of 84 atoms that repeats every 10.1 Å.", "In the compound the chemical potential of Y is at most its element's, and wherever it is lower, the vacancy costs less by as much.", "Only the neutral defect was calculated, though in a crystal with a gap a charged one may cost less.", "An element's sites are numbered in the order in which the structure lists them.", "The remaining notes are on the crystal's structure and ground state.", "The gap in r²SCAN is typically 20 to 30% too narrow, by our tests."], "caution": "The crystal's structure or ground state is in some doubt; see the notes after the results.", "structure": {"cell": {"a": 13.518, "b": 7.892, "c": 6.306}, "sites": [["Y", "4a", 0, 0, 0], ["Y", "4c", 0.2336, 0.25, 0.4947], ["Zn", "4c", 0.4081, 0.25, 0.912], ["S", "4c", 0.0687, 0.25, 0.7414], ["S", "4c", 0.4096, 0.25, 0.2738], ["S", "8d", 0.1679, 0.5158, 0.2463]], "relaxed_in": "r²SCAN", "starting_structure": "a calculated one from the Materials Project"}, "values": {"formation_energy_with_its_atom_put_in_its_element_eV": 9.66, "the_same_with_no_atom_moved_eV": 10.93, "element_as": "hcp Y (space group P6_3/mmc, ferromagnetic in r²SCAN, unlike the real metal; the moments lower that metal by about 40 meV per Y atom)", "change_of_net_moment_muB": 1.0}, "ground_state": {"method": "r²SCAN", "program": "dft", "energy_above_hull_meV_per_atom": 17, "magnetic_order": "none"}, "notes_on_the_results": {"notes": ["Of the sites that DFT relaxed, the cheapest is Y2.", "Relaxing moves the nearest atoms: 6 S by between 0.20 Å inwards and 0.13 Å outwards. That counts only the distance from the site, and the whole move is up to 1.07 Å. The distances that shorten by 0.4 Å or more, to under 3.6 Å, are 1 S–S from 3.86 to 1.99 Å, 1 S–Zn from 4.40 to 3.52 Å and 2 S–S from 4.03 to 3.52 Å. One further Zn atom moves by 0.8 Å.", "The crystal's gap in r²SCAN is 2.77 eV, and the vacancy leaves 1.0 empty states in it, about 0.6 eV above the valence band. Further empty levels lie down to about 0.1 eV under the conduction band.", "A learned potential (PET-OMat) gave DFT its first guesses. It also pushed the atoms around this vacancy to look for other minima, and the lowest that it reached in that way led DFT to the form that counts. Such a search can miss a still lower one. 15 further starting structures for DFT had a new bond between two of the vacancy's anions, or one anion moved into the empty site. Those gave no clearly lower form. Also relaxed: Y1 from a starting structure with bonded anions, 0.08 eV higher (its largest move is S's 2.30 Å, its shortest new contact is S–S at 2.08 Å and its highest filled level lies about 0.5 eV above the valence band); Y1 from a pushed guess, 0.25 eV higher (its largest move is S's 1.04 Å and its shortest new contact is S–S at 2.10 Å); Y2 from a starting structure with bonded anions, 0.35 eV higher (its largest move is S's 2.26 Å and its shortest new contact is S–S at 2.08 Å); Y2 from a starting structure with an anion in the empty site, 0.38 eV higher; Y2 from a starting structure with an anion in the empty site, 0.47 eV higher; Y1 from a starting structure with an anion in the empty site, 0.57 eV higher; Y1 from a starting structure with bonded anions, 0.63 eV higher; Y1 from its first guess, 0.74 eV higher; Y2 from a starting structure with an anion in the empty site, 0.75 eV higher; Y2 from a starting structure with bonded anions, 0.78 eV higher; Y2 from its first guess, 1.01 eV higher.", "The remaining notes are on the crystal's structure and ground state.", "Learned potentials relaxed some other structures of this formula and put them higher, and DFT didn't calculate them, so one may still be lower."]}, "run_times": {"this_property": ["The learned potential PET-OMat, relaxations of a supercell with a vacancy (83 atoms, 2 defect positions): 66 s on 16 vCPUs (AMD EPYC).", "r²SCAN relaxation in a fixed cell, 39 runs (4 k-points): from 21 s (83 atoms, 4 steps) to 2.5 min (83 atoms, spin-polarised, 10 steps) on 16 vCPUs, summing to 50 min.", "r²SCAN single point, 46 runs (83 atoms, spin-polarised): from 25 s to 2.1 min (both of those: 4 k-points) on 16 vCPUs, summing to 39 min.", "r²SCAN single point, 2 runs (28 atoms): 20 s (12 k-points) and 42 s (36 k-points) on 4 vCPUs (Intel Xeon).", "Together these used 24 vCPU-hours.", "Its runs, timed or not, include those on the perfect crystal, but not any shared ones behind its element's energy."]}}